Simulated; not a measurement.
{"fragment": "CH3C(CH)CHC(CH2)CH2", "formula": "C7H9", "face": "Ru(10-15)", "about": "Part of a network of reactions for the thermal atomic layer deposition of Ru on itself. The slab was cut from the crystal at rev-vdW-DF2's lattice (a = 2.711, c = 4.276 Å), and is 7.2 Å thick, with its lowest 50% of atoms held. It has narrow (0001) terraces, between steps of both close-packed sorts. In rev-vdW-DF2's tests of this slab with Cl, CO and an adatom, a finer k-mesh than the energies' moved an energy of adsorption by up to 0.01 eV (0.6%), a wider cell (where the site was the same) by 0.01 eV (0.6%), and more held layers by 0.13 eV (7.0%), where the percentages are of those energies' mean size.", "method": "Plane-wave PAW DFT. rev-vdW-DF2 made the structures and vibrations, from starts that learned potentials proposed, and r²SCAN+rVV10, optB88-vdW and RPBE are single points on those structures. optB88-vdW is close kin to rev-vdW-DF2, so their agreement shows little, and RPBE has no dispersion, so it binds large fragments too weakly. A star marks what is adsorbed. Each fragment is alone in its cell on a clean face, where a film that grows is crowded and rough. Energies are electronic, with no zero-point energy unless they say so. The slab is Ru80, with its lowest 40 atoms held, in a cell of 1.35 nm² by 25 Å, with a dipole correction. Its k-mesh is 2×2 shifted for structures and 3×3 for energies, which are extrapolated from a Gaussian smearing of 0.2 eV. Each energy had a search for lower electronic states. rev-vdW-DF2's also tested for a magnet, and the other methods have spin only where it found one. Free molecules and solids were relaxed in rev-vdW-DF2 too, in cells and meshes of their own, and each method has one cutoff for them and the slab. Atoms count as bonded within 1.22 times the sum of their covalent radii plus 0.1 Å, and hollows of different stacking aren't told apart. Wavenumbers are with the slab held still, so by the reduced mass the stretch of a bond to one of its atoms is too low, by up to about half where that atom is much the lighter.", "search": "The learned potential PET-MAD relaxed 112 starts, which were made by docking it at random sites. It then tried 96 changes to the lowest. Another learned potential relaxed 144 more starts. DFT relaxed 5 of the proposed structures.", "known_errors": ["Against 9 binding energies of H, O and small molecules on Ru, Rh and Ir, derived from measurements, the mean absolute error was 0.33 eV (29% of the mean size) in rev-vdW-DF2, 0.49 (43%) in r²SCAN+rVV10, 0.33 (29%) in optB88-vdW and 0.29 (25%) in RPBE. In rev-vdW-DF2, all of them were too strong. RPBE's error is mostly that of NH₃ and two alkanes, which it binds too weakly or not at all. In rev-vdW-DF2, 7 differences between them of over 0.2 eV (0.61 on average) were 25% off, and 100% had the right sign. So rev-vdW-DF2 missed our pass mark (0.2 eV and 25%, with differences under 50% off and 85% right in sign). Trends between faces are barely tested. No measured case had a halogen, a precursor or a large ligand, or was on Mo or a compound.", "A random 75 early fragments were searched again, about three times as hard and from another seed. In rev-vdW-DF2 that found a state over 0.1 eV lower (3% of a mean formation energy) in 6 of them, by at most 0.8 eV. The larger ones among them had had about 50 to 65 starts on PET-MAD, where later ones have 112."], "first_starts_that_became_something_else_on_PET-MAD": {"cyclo[C(CH2)CH2CHC(CH3)CH]*": 3, "CH3C(CH)CC(CH2)CH2* + H*": 2, "CH3C(C)CHC(CH2)CH2* + H*": 1, "cyclo[C(CHC(CH)(CH3))CH2CH2]*": 1}, "formation_energy_eV": {"reaction": "7 CH4(g) → CH3C(CH)CHC(CH2)CH2* + 9.5 H2(g)", "rev-vdW-DF2": 4.47, "r²SCAN+rVV10": 5.03, "optB88-vdW": 4.55, "RPBE": 7.11, "range": "2.64 eV, 50% of their mean size (0.56 eV without RPBE)", "signs": "agree"}, "in_rev-vdW-DF2": {"bonded": "C to 2 Ru; C to 1 Ru (×4)", "bonds_to_the_slab_Å": {"C1–Ru(s)": [2.08, 2.2], "C3–Ru(s)": [2.23], "C8–Ru(s)": [2.2], "C11–Ru(s)": [2.17], "C14–Ru(s)": [2.21]}, "own_bonds_Å": {"C1–C3": 1.42, "C3–C4": 1.5, "C3–C8": 1.43, "C8–C10": 1.47, "C10–C11": 1.46, "C10–C14": 1.43}, "bader_charge_e": -0.62, "bader_charges_e": {"C1": -0.32, "C3": -0.07, "C4": 0.03, "C8": -0.12, "C10": -0.05, "C11": -0.15, "C14": -0.15}, "work_function_eV": {"clean": 4.87, "with_it": 4.34}, "d_band_centre_of_the_bonded_atoms_when_clean_eV": -1.42, "largest_move_of_a_slab_atom_Å": 0.13, "wavenumbers_cm-1": "74 117 120 163 184 247 306 327 341 372 413 429 486 552 581 613 691 720 775 795 860 867 901 940 967 991 1002 1014 1072 1177 1285 1295 1334 1355 1402 1424 1427 1429 1435 2927 2941 2957 2984 2991 3015 3046 3056 3069", "poses_and_their_eV_above_it_on_the_structures_mesh": [["C to 3 Ru; C to 1 Ru (×4); C to 2 Ru; H to 1 Ru", 0.0], ["C to 2 Ru; C to 1 Ru (×4)", 0.0], ["C to 2 Ru (×2); C to 1 Ru (×3); C to 3 Ru", 0.03], ["C to 3 Ru; C to 1 Ru (×4)", 0.16], ["C to 2 Ru (×3); C to 1 Ru (×2)", 0.17]], "structure_Å": "C1 0.00 0.00 1.21; H2 -1.07 -0.26 1.22; C3 0.43 0.98 2.14; C4 -0.52 1.74 3.03; H5 -0.19 2.78 3.17; H6 -1.54 1.75 2.61; H7 -0.56 1.26 4.03; C8 1.82 1.29 2.08; H9 2.21 2.18 2.58; C10 2.79 0.23 1.75; C11 2.41 -1.16 1.94; H12 1.69 -1.35 2.75; H13 3.26 -1.85 1.96; C14 4.11 0.59 1.33; H15 4.42 1.62 1.51; H16 4.90 -0.15 1.48; Ru(s) 0.98 1.60 0.07; Ru(s) 1.28 -1.20 0.10; Ru(s) 3.32 0.46 -0.72"}, "run_times": ["a search for a fragment's poses with the learned potential PET-MAD (96 atoms): 705 s on 16 vCPUs (AMD EPYC).", "relaxations with a learned potential, and not DFT (96 atoms): 27 s on one shared H100.", "rev-vdW-DF2 relaxation of a slab, 6 runs (80 to 96 atoms): 45 to 423 s each on 16 vCPUs (AMD EPYC, Intel Xeon).", "rev-vdW-DF2 single point on a slab, with a search for lower electronic states, 4 runs (80 to 96 atoms): 31 to 1,322 s each on 16 vCPUs (AMD EPYC, Intel Xeon).", "r²SCAN+rVV10 single point on a slab, with a search for lower electronic states, 2 runs (80 to 96 atoms): 170 to 921 s each on 16 vCPUs (AMD EPYC, Intel Xeon).", "optB88-vdW single point on a slab, with a search for lower electronic states, 2 runs (80 to 96 atoms): 45 to 137 s each on 16 vCPUs (AMD EPYC, Intel Xeon).", "RPBE single point on a slab, with a search for lower electronic states, 2 runs (80 to 96 atoms): 39 to 59 s each on 16 vCPUs (AMD EPYC).", "rev-vdW-DF2 force constants of an adsorbate by finite differences in the DFT code, 3 runs (96 atoms): 754 to 2,238 s each on 16 vCPUs (AMD EPYC, Intel Xeon)."]}